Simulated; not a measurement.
{"formula": "Pb2SiS4", "space_group": "P2_1/c", "property": "electric field gradients and quadrupole couplings", "method": {"name": "r²SCAN", "program": "dft", "known_error": "In our tests on 74 crystals, 83 quadrupole couplings of various elements lay typically 10% from the measured ones, and within 25% four times in five, though small ones can be far off."}, "notes": ["The gradients are for atoms at rest. Vzz is the tensor's principal value of largest size. A coupling is the size of eQVzz/h, for the isotope's tabulated quadrupole moment Q (Stone, IAEA, INDC(NDS)-0833, 2021). A site's number counts its element's sites in the structure's order.", "Spin–orbit coupling is left out, which can move the gradients at and beside Pb. In our tests it moved some heavy elements' by next to nothing, and Bi's in Bi₂Se₃ by over half.", "We haven't compared a gradient at Pb1 and Pb2 with measurement, so the known error doesn't cover it.", "The remaining notes are on the crystal's structure and ground state.", "The gap in r²SCAN is typically 20 to 30% too narrow, by our tests.", "With spin–orbit coupling a gap in r²SCAN is usually too narrow, so it needn't be nearer the real one than the gap without."], "caution": "Some of these results are doubtful; see the notes after them.", "structure": {"cell": {"a": 6.637, "b": 6.823, "c": 16.862, "beta": 108.56}, "sites": [["Pb", "4e", 0.2436, 0.2949, 0.0215], ["Pb", "4e", 0.2641, 0.1739, 0.7897], ["Si", "4e", 0.2103, 0.7419, 0.3977], ["S", "4e", -0.0056, 0.489, 0.1396], ["S", "4e", -0.0153, 0.5099, 0.6243], ["S", "4e", 0.3807, 0.7221, 0.0273], ["S", "4e", 0.42, 0.7161, 0.3251]], "relaxed_in": "r²SCAN", "starting_structure": "a measured one from the Crystallography Open Database"}, "values": {"sites": {"Pb1": {"Vzz_1e21_V_per_m2": 14.2, "asymmetry": 0.36}, "Pb2": {"Vzz_1e21_V_per_m2": -18.0, "asymmetry": 0.56}, "Si": {"Vzz_1e21_V_per_m2": -0.66, "asymmetry": 0.41}, "S1": {"Vzz_1e21_V_per_m2": 6.02, "asymmetry": 0.97, "Vzz_axis": "towards a neighbouring Si", "isotope": "33S", "quadrupole_coupling_size_MHz": 10.1, "highest_NQR_line_MHz": 5.79}, "S2": {"Vzz_1e21_V_per_m2": 6.32, "asymmetry": 0.92, "Vzz_axis": "towards a neighbouring Si", "isotope": "33S", "quadrupole_coupling_size_MHz": 10.6, "highest_NQR_line_MHz": 6.0}, "S3": {"Vzz_1e21_V_per_m2": 8.1, "asymmetry": 0.72, "Vzz_axis": "towards a neighbouring Si", "isotope": "33S", "quadrupole_coupling_size_MHz": 13.6, "highest_NQR_line_MHz": 7.37}, "S4": {"Vzz_1e21_V_per_m2": -7.4, "asymmetry": 0.98, "isotope": "33S", "quadrupole_coupling_size_MHz": 12.4, "highest_NQR_line_MHz": 7.14}}}, "ground_state": {"method": "r²SCAN", "program": "dft", "energy_above_hull_meV_per_atom": 5, "magnetic_order": "none"}, "notes_on_the_results": {"notes": ["By Löwdin's projections, S2's p orbital along the axis of Vzz holds 1.39 electrons, and the two across it 1.63 each on average; S3's p orbital along the axis of Vzz holds 1.39 electrons, and the two across it 1.65 each on average; S4's p orbital along the axis of Vzz holds 1.71 electrons, and the two across it 1.48 each on average. These counts move charge from anions to cations, so they compare only between sites with like neighbours, and to about 0.03 electron. In our tests such counts followed large changes of a gradient, but not always those of about 10%.", "Where the asymmetry is near 1, Vzz's sign and axis say little.", "The remaining notes are on the crystal's structure and ground state.", "Its volume ends 6% larger than in the measured structure from which it began, which is beyond the usual error.", "The crystal lies 5 meV per atom above another structure of this formula, one built by analogy with a form of Pb₂SiSe₄, in space group P2_1/c too but with its atoms arranged differently."]}, "run_times": {"this_property": ["r²SCAN single point with electric field gradients (28 atoms, 60 k-points): 14 s on 16 vCPUs (AMD EPYC).", "r²SCAN single point (28 atoms, 60 k-points): 20 s on 16 vCPUs (AMD EPYC).", "Together these used 9.1 vCPU-minutes."]}}